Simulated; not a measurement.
{"formula": "La12Fe6Sn", "space_group": "Im-3", "property": "Mössbauer parameters", "of": {"nucleus": "119Sn"}, "method": {"name": "r²SCAN", "program": "dft", "known_error": "In our tests its isomer shifts missed 27 measured ones by 0.12 mm/s on average, and its splittings were typically a quarter off, and too large for tin(II)."}, "notes": ["The parameters are for atoms at rest. Velocities are for the γ ray of 23.87 keV. The splitting has the sign of eQVzz, for the excited level's tabulated quadrupole moment Q of −132 mb (Stone, IAEA, INDC(NDS)-0833, 2021).", "The hyperfine field rests on the calculated magnetic order, leaves out its orbital and dipolar parts, and isn't given as a value. At Sb in Pd₂MnSb it was 15% too large (Phys. Rev. C 13, OSTI 7362589).", "The isomer shift is against CaSnO₃ or SnO₂, from the density at the nucleus by a straight line that is fitted to the measured shifts of 27 sites. How well it ranks similar crystals hasn't been tested.", "Spin–orbit coupling is left out, which can move the gradients at and beside Sn. In our tests it moved some heavy elements' by next to nothing, and Bi's in Bi₂Se₃ by over half.", "The gradients are those of the magnetic state, whose order, uneven filling of the orbitals or slight distortion can give a site a gradient or an asymmetry that the structure's symmetry forbids.", "The remaining notes are on the crystal's structure and ground state.", "r²SCAN puts the magnetic metals Cr, Fe and Co too low in energy beside many of their compounds, so one that has been made can seem unstable, most of all where that element is among its competing phases.", "A non-collinear magnetic order, of which none was calculated, may be lower.", "r²SCAN can give a metal moments that are too large, or that the real one lacks, and can choose the wrong order."], "caution": "The crystal's structure or ground state is in some doubt; see the notes after the results.", "structure": {"cell": {"a": 10.318}, "sites": [["La", "24g", 0, 0.1952, 0.3002], ["Fe", "12e", 0.1071, 0, 0.5], ["Sn", "2a", 0, 0, 0]], "relaxed_in": "r²SCAN", "starting_structure": "a guess, made by putting other elements into a known structure and scaling its cell"}, "values": {"sites": {"Sn": {"isomer_shift_mm_per_s": 1.83, "quadrupole_splitting_mm_per_s": -0.16, "Vzz_1e21_V_per_m2": 1.81, "asymmetry": 0.63, "Vzz_axis": "along ⟨100⟩", "contact_hyperfine_field_T": null}}}, "ground_state": {"method": "r²SCAN", "program": "dft", "energy_above_hull_meV_per_atom": 153, "magnetic_order": "antiferromagnetic"}, "notes_on_the_results": {"notes": ["At Sn the calculation gives a contact hyperfine field of size 4.2 T.", "By Löwdin's projections, Sn's valence shell holds 1.45 s and 3.16 p electrons, of which the p orbital along the axis of Vzz holds 1.05 electrons, and the two across it 1.06 each on average. These counts move charge from anions to cations, so they compare only between sites with like neighbours, and to about 0.03 electron. In our tests an imbalance of under 0.2 electron followed the gradient poorly. In a few test crystals an s electron was worth about +3.6 mm/s of shift, and a p electron −0.4.", "The structure's symmetry would allow no gradient at Sn, but the magnetic order, or a distortion too slight to be shown, breaks that symmetry.", "The remaining notes are on the crystal's structure and ground state.", "In its magnetic order, a distortion strains the crystal by up to 0.9% and shifts atoms by up to 0.03 Å, which is averaged out in the structure that is given."]}, "run_times": {"this_property": ["r²SCAN single point with electric field gradients, 2 runs (38 atoms, spin-polarised): 2.1 min (54 k-points) and 12 min (96 k-points) on 16 vCPUs.", "r²SCAN single point (38 atoms, 108 k-points, spin-polarised): 18 min on 16 vCPUs (Intel Xeon).", "Together these used 8.4 vCPU-hours."]}}